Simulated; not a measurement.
{"material": "amorphous Zr₀.₈P₀.₂O₁.₂₈N₀.₅₅ on GaN", "family": "amorphous insulators on GaN and silicon carbide", "design": {"channel": "GaN", "host": "Zr", "guest": "P", "share": 0.2, "nitrogen": 0.3}, "what": "one periodic stack of amorphous Zr₀.₈P₀.₂O₁.₂₈N₀.₅₅ and GaN(0001), with two interfaces", "formula": "Ga120Zr32H18N144O57P8", "method": "Quenched from the melt with the learned potential PET-MAD, and partly relaxed in r²SCAN with the channel's inner planes held. The barriers use this stack's line-up, HSE06 edges for the channel, and dielectric-dependent PBE0 edges for the vibrating glass. The channel is two mirrored halves, whose backs are capped with hydrogen and face each other across a gap.", "check_against_measurements": {"summary": "Barriers for holes were compared with 18 photoemission values from three groups, mostly of simple oxides on GaN. A change of insulator within one group's values was 0.63 eV off, against 1.03 eV for predicting no change, but among the metal oxides alone it was hardly better than predicting no change. Barriers for electrons failed the same check (1.6 eV off, no better than no change), and oxynitrides, the interface's own dipole and the other properties are unchecked.", "properties": {"barrier for holes": {"bar": "missed, with an error in a change of 0.63 eV, where 0.5 was allowed and predicting no change gives 1.03", "least_change_taken_as_resolved": "0.65 eV"}}, "failed": {"barrier for electrons": "an error in a change of 1.63 eV, against a bar of 0.50 and 1.60 for predicting no change"}}, "known_limit": "Against 12 measured cases on GaN and SiC, ten of this method's conduction edges were within about 0.8 eV, as often high as low. MgO's was about 3 eV too low, and that of an oxide of Al and Ti 1.5 eV too high. So a change in the barrier for electrons between insulators was no better than predicting none.", "caveats": ["By our own rule, a cell is partly crystallised if its cations' strongest Bragg peak is over half a perfect crystal's. Glassy ones have 0.15 to 0.4 of it, and some lie between.", "The hybrid's gaps of these glasses can miss those of real films by about 2 eV either way. Silica's is 9.9 eV against a measured 8.9 (Afanas'ev and Stesmans, 2000), and MgO's barriers on GaN are 2.3 eV for holes and 0.1 for electrons, against a measured 1.2 and 2.8 (Supardan and colleagues, 2019)."], "against_photoemission": "This very pair wasn't compared. In the check's ZrO₂ on GaN, the insulator's conduction edge over the channel's valence edge is 0.32 eV below one group's measured value, and the barrier for holes is 0.75 eV above one group's measured value. Nitrogen moves the valence edge, and this design may miss by another amount.", "quench_ps": 13.8, "partly_crystallised": false, "strongest_bragg_peak_of_the_cations": 0.217, "barriers_ev": {"electrons": 1.447, "holes": -0.17}, "r2scan_gap_at_one_k_point_ev": 1.688, "largest_force_left_ev_angstrom": 0.468, "structure_from_learned_potential": {"lattice_angstrom": [[9.567, 5.524, 0.0], [-9.567, 5.524, 0.0], [0.0, 0.0, 45.878]], "sites_fractional": [["Ga", 0.0063, 0.5057, 0.6112], ["Ga", 0.1665, 0.8368, 0.611], ["Ga", 0.9987, 0.0024, 0.6109], ["Ga", 0.1675, 0.3366, 0.6099], ["Ga", 0.3355, 0.6648, 0.6147], ["Ga", 0.3349, 0.1734, 0.6124], ["Ga", 0.4969, 0.4999, 0.6083], ["Ga", 0.6668, 0.8366, 0.615], ["Ga", 0.4967, 0.0023, 0.6121], ["Ga", 0.6644, 0.335, 0.6144], ["Ga", 0.8323, 0.6644, 0.6106], ["Ga", 0.8254, 0.1632, 0.6076], ["N", 0.1732, 0.6727, 0.5983], ["N", 0.3316, 0.0037, 0.5979], ["N", 0.1667, 0.1682, 0.5975], ["N", 0.3318, 0.503, 0.5959], ["N", 0.4991, 0.8346, 0.5998], ["N", 0.5017, 0.3351, 0.5973], ["N", 0.6664, 0.6695, 0.5987], ["N", 0.8306, 0.997, 0.5968], ["N", 0.6608, 0.1687, 0.5973], ["N", 0.8341, 0.4983, 0.5979], ["N", 0.999, 0.8348, 0.5978], ["N", 0.9974, 0.3338, 0.5976], ["Ga", 0.1685, 0.6677, 0.5553], ["Ga", 0.3334, 0.0007, 0.5552], ["Ga", 0.1671, 0.1667, 0.5549], ["Ga", 0.3329, 0.5011, 0.5542], ["Ga", 0.4998, 0.8331, 0.5563], ["Ga", 0.5006, 0.3328, 0.5549], ["Ga", 0.6671, 0.6681, 0.5553], ["Ga", 0.8325, 0.9983, 0.5546], ["Ga", 0.6648, 0.1672, 0.5548], ["Ga", 0.8329, 0.4989, 0.5553], ["Ga", 0.0002, 0.8336, 0.5549], ["Ga", 0.0, 0.3338, 0.5546], ["N", 0.0, 0.5, 0.541], ["N", 0.1667, 0.8333, 0.541], ["N", 0.0, 0.0, 0.541], ["N", 0.1667, 0.3333, 0.541], ["N", 0.3333, 0.6667, 0.541], ["N", 0.3333, 0.1667, 0.541], ["N", 0.5, 0.5, 0.541], ["N", 0.6667, 0.8333, 0.541], ["N", 0.5, 0.0, 0.541], ["N", 0.6667, 0.3333, 0.541], ["N", 0.8333, 0.6667, 0.541], ["N", 0.8333, 0.1667, 0.541], ["Ga", 0.0, 0.5, 0.4983], ["Ga", 0.1667, 0.8333, 0.4983], ["Ga", 0.0, 0.0, 0.4983], ["Ga", 0.1667, 0.3333, 0.4983], ["Ga", 0.3333, 0.6667, 0.4983], ["Ga", 0.3333, 0.1667, 0.4983], ["Ga", 0.5, 0.5, 0.4983], ["Ga", 0.6667, 0.8333, 0.4983], ["Ga", 0.5, 0.0, 0.4983], ["Ga", 0.6667, 0.3333, 0.4983], ["Ga", 0.8333, 0.6667, 0.4983], ["Ga", 0.8333, 0.1667, 0.4983], ["N", 0.1667, 0.6667, 0.4844], ["N", 0.3333, 1.0, 0.4844], ["N", 0.1667, 0.1667, 0.4844], ["N", 0.3333, 0.5, 0.4844], ["N", 0.5, 0.8333, 0.4844], ["N", 0.5, 0.3333, 0.4844], ["N", 0.6667, 0.6667, 0.4844], ["N", 0.8333, 1.0, 0.4844], ["N", 0.6667, 0.1667, 0.4844], ["N", 0.8333, 0.5, 0.4844], ["N", 0.0, 0.8333, 0.4844], ["N", 1.0, 0.3333, 0.4844], ["Ga", 0.1667, 0.6667, 0.4417], ["Ga", 0.3333, 1.0, 0.4417], ["Ga", 0.1667, 0.1667, 0.4417], ["Ga", 0.3333, 0.5, 0.4417], ["Ga", 0.5, 0.8333, 0.4417], ["Ga", 0.5, 0.3333, 0.4417], ["Ga", 0.6667, 0.6667, 0.4417], ["Ga", 0.8333, 1.0, 0.4417], ["Ga", 0.6667, 0.1667, 0.4417], ["Ga", 0.8333, 0.5, 0.4417], ["Ga", 0.0, 0.8333, 0.4417], ["Ga", 1.0, 0.3333, 0.4417], ["N", 0.0, 0.5, 0.4278], ["N", 0.1667, 0.8333, 0.4278], ["N", 0.0, 0.0, 0.4278], ["N", 0.1667, 0.3333, 0.4278], ["N", 0.3333, 0.6667, 0.4278], ["N", 0.3333, 0.1667, 0.4278], ["N", 0.5, 0.5, 0.4278], ["N", 0.6667, 0.8333, 0.4278], ["N", 0.5, 0.0, 0.4278], ["N", 0.6667, 0.3333, 0.4278], ["N", 0.8333, 0.6667, 0.4278], ["N", 0.8333, 0.1667, 0.4278], ["Ga", 0.0, 0.5, 0.3851], ["Ga", 0.1667, 0.8333, 0.3851], ["Ga", 0.0, 0.0, 0.3851], ["Ga", 0.1667, 0.3333, 0.3851], ["Ga", 0.3333, 0.6667, 0.3851], ["Ga", 0.3333, 0.1667, 0.3851], ["Ga", 0.5, 0.5, 0.3851], ["Ga", 0.6667, 0.8333, 0.3851], ["Ga", 0.5, 0.0, 0.3851], ["Ga", 0.6667, 0.3333, 0.3851], ["Ga", 0.8333, 0.6667, 0.3851], ["Ga", 0.8333, 0.1667, 0.3851], ["N", 0.1667, 0.6667, 0.3712], ["N", 0.3333, 1.0, 0.3712], ["N", 0.1667, 0.1667, 0.3712], ["N", 0.3333, 0.5, 0.3712], ["N", 0.5, 0.8333, 0.3712], ["N", 0.5, 0.3333, 0.3712], ["N", 0.6667, 0.6667, 0.3712], ["N", 0.8333, 1.0, 0.3712], ["N", 0.6667, 0.1667, 0.3712], ["N", 0.8333, 0.5, 0.3712], ["N", 0.0, 0.8333, 0.3712], ["N", 1.0, 0.3333, 0.3712], ["H", 0.3333, 1.0, 0.3489], ["H", 0.1667, 0.1667, 0.3489], ["H", 0.3333, 0.5, 0.3489], ["H", 0.5, 0.8333, 0.3489], ["H", 0.6667, 0.6667, 0.3489], ["H", 0.6667, 0.1667, 0.3489], ["H", 0.8333, 0.5, 0.3489], ["H", 0.0, 0.8333, 0.3489], ["H", 1.0, 0.3333, 0.3489], ["Ga", 0.0029, 0.5028, 0.9982], ["Ga", 0.1727, 0.8305, 0.9972], ["Ga", 0.0013, 0.9986, 0.0044], ["Ga", 0.1716, 0.3305, 0.0015], ["Ga", 0.3324, 0.6583, 0.9997], ["Ga", 0.3367, 0.1658, 0.0045], ["Ga", 0.5112, 0.5063, 0.0008], ["Ga", 0.6657, 0.8342, 0.0023], ["Ga", 0.5054, 0.0037, 0.0008], ["Ga", 0.6762, 0.337, 0.9976], ["Ga", 0.8367, 0.6658, 0.0017], ["Ga", 0.8368, 0.1678, 0.999], ["N", 0.1695, 0.6652, 0.0134], ["N", 0.3354, 0.9974, 0.0143], ["N", 0.17, 0.1675, 0.0161], ["N", 0.3381, 0.4954, 0.0142], ["N", 0.4954, 0.8304, 0.0136], ["N", 0.5066, 0.3353, 0.0126], ["N", 0.6727, 0.6713, 0.0154], ["N", 0.8345, 0.0012, 0.0147], ["N", 0.672, 0.1701, 0.0138], ["N", 0.8389, 0.5005, 0.0145], ["N", 0.0076, 0.8328, 0.0134], ["N", 0.0061, 0.3356, 0.0117], ["Ga", 0.1667, 0.6665, 0.056], ["Ga", 0.333, 0.9979, 0.0569], ["Ga", 0.1672, 0.1675, 0.0582], ["Ga", 0.3342, 0.4998, 0.0569], ["Ga", 0.4986, 0.8327, 0.0567], ["Ga", 0.5025, 0.3347, 0.0565], ["Ga", 0.6677, 0.6674, 0.0575], ["Ga", 0.8329, 0.0006, 0.0572], ["Ga", 0.6676, 0.1678, 0.0563], ["Ga", 0.8342, 0.4995, 0.0566], ["Ga", 0.0016, 0.8323, 0.0566], ["Ga", 0.0003, 0.3341, 0.056], ["N", 0.0, 0.5, 0.0706], ["N", 0.1667, 0.8333, 0.0706], ["N", 0.0, 0.0, 0.0706], ["N", 0.1667, 0.3333, 0.0706], ["N", 0.3333, 0.6667, 0.0706], ["N", 0.3333, 0.1667, 0.0706], ["N", 0.5, 0.5, 0.0706], ["N", 0.6667, 0.8333, 0.0706], ["N", 0.5, 0.0, 0.0706], ["N", 0.6667, 0.3333, 0.0706], ["N", 0.8333, 0.6667, 0.0706], ["N", 0.8333, 0.1667, 0.0706], ["Ga", 0.0, 0.5, 0.1132], ["Ga", 0.1667, 0.8333, 0.1132], ["Ga", 0.0, 0.0, 0.1132], ["Ga", 0.1667, 0.3333, 0.1132], ["Ga", 0.3333, 0.6667, 0.1132], ["Ga", 0.3333, 0.1667, 0.1132], ["Ga", 0.5, 0.5, 0.1132], ["Ga", 0.6667, 0.8333, 0.1132], ["Ga", 0.5, 0.0, 0.1132], ["Ga", 0.6667, 0.3333, 0.1132], ["Ga", 0.8333, 0.6667, 0.1132], ["Ga", 0.8333, 0.1667, 0.1132], ["N", 0.1667, 0.6667, 0.1272], ["N", 0.3333, 1.0, 0.1272], ["N", 0.1667, 0.1667, 0.1272], ["N", 0.3333, 0.5, 0.1272], ["N", 0.5, 0.8333, 0.1272], ["N", 0.5, 0.3333, 0.1272], ["N", 0.6667, 0.6667, 0.1272], ["N", 0.8333, 1.0, 0.1272], ["N", 0.6667, 0.1667, 0.1272], ["N", 0.8333, 0.5, 0.1272], ["N", 0.0, 0.8333, 0.1272], ["N", 1.0, 0.3333, 0.1272], ["Ga", 0.1667, 0.6667, 0.1698], ["Ga", 0.3333, 1.0, 0.1698], ["Ga", 0.1667, 0.1667, 0.1698], ["Ga", 0.3333, 0.5, 0.1698], ["Ga", 0.5, 0.8333, 0.1698], ["Ga", 0.5, 0.3333, 0.1698], ["Ga", 0.6667, 0.6667, 0.1698], ["Ga", 0.8333, 1.0, 0.1698], ["Ga", 0.6667, 0.1667, 0.1698], ["Ga", 0.8333, 0.5, 0.1698], ["Ga", 0.0, 0.8333, 0.1698], ["Ga", 1.0, 0.3333, 0.1698], ["N", 0.0, 0.5, 0.1838], ["N", 0.1667, 0.8333, 0.1838], ["N", 0.0, 0.0, 0.1838], ["N", 0.1667, 0.3333, 0.1838], ["N", 0.3333, 0.6667, 0.1838], ["N", 0.3333, 0.1667, 0.1838], ["N", 0.5, 0.5, 0.1838], ["N", 0.6667, 0.8333, 0.1838], ["N", 0.5, 0.0, 0.1838], ["N", 0.6667, 0.3333, 0.1838], ["N", 0.8333, 0.6667, 0.1838], ["N", 0.8333, 0.1667, 0.1838], ["Ga", 0.0, 0.5, 0.2264], ["Ga", 0.1667, 0.8333, 0.2264], ["Ga", 0.0, 0.0, 0.2264], ["Ga", 0.1667, 0.3333, 0.2264], ["Ga", 0.3333, 0.6667, 0.2264], ["Ga", 0.3333, 0.1667, 0.2264], ["Ga", 0.5, 0.5, 0.2264], ["Ga", 0.6667, 0.8333, 0.2264], ["Ga", 0.5, 0.0, 0.2264], ["Ga", 0.6667, 0.3333, 0.2264], ["Ga", 0.8333, 0.6667, 0.2264], ["Ga", 0.8333, 0.1667, 0.2264], ["N", 0.1667, 0.6667, 0.2404], ["N", 0.3333, 1.0, 0.2404], ["N", 0.1667, 0.1667, 0.2404], ["N", 0.3333, 0.5, 0.2404], ["N", 0.5, 0.8333, 0.2404], ["N", 0.5, 0.3333, 0.2404], ["N", 0.6667, 0.6667, 0.2404], ["N", 0.8333, 1.0, 0.2404], ["N", 0.6667, 0.1667, 0.2404], ["N", 0.8333, 0.5, 0.2404], ["N", 0.0, 0.8333, 0.2404], ["N", 1.0, 0.3333, 0.2404], ["H", 0.3333, 1.0, 0.2626], ["H", 0.1667, 0.1667, 0.2626], ["H", 0.3333, 0.5, 0.2626], ["H", 0.5, 0.8333, 0.2626], ["H", 0.6667, 0.6667, 0.2626], ["H", 0.6667, 0.1667, 0.2626], ["H", 0.8333, 0.5, 0.2626], ["H", 0.0, 0.8333, 0.2626], ["H", 1.0, 0.3333, 0.2626], ["O", 0.8725, 0.5743, 0.8462], ["N", 0.3313, 0.6241, 0.6568], ["Zr", 0.9631, 0.9391, 0.8906], ["O", 0.4495, 0.5581, 0.7815], ["N", 0.0616, 0.0272, 0.7535], ["Zr", 0.3386, 0.5656, 0.7482], ["Zr", 0.9826, 0.7753, 0.8212], ["O", 0.2838, 0.7118, 0.7604], ["N", 0.0403, 0.1808, 0.7112], ["O", 0.465, 0.3267, 0.7309], ["Zr", 0.7158, 0.7292, 0.9342], ["N", 0.8771, 0.3043, 0.6918], ["O", 0.0098, 0.2373, 0.8159], ["O", 0.7114, 0.3743, 0.959], ["Zr", 0.9915, 0.1905, 0.6686], ["Zr", 0.7278, 0.5988, 0.8717], ["P", 0.2839, 0.0011, 0.8591], ["Zr", 0.6731, 0.1486, 0.6779], ["O", 0.0106, 0.5298, 0.9572], ["O", 0.3446, 0.1788, 0.6529], ["N", 0.1738, 0.3464, 0.6518], ["O", 0.2953, 0.5892, 0.961], ["N", 0.3815, 0.0768, 0.7556], ["O", 0.1955, 0.2847, 0.9555], ["O", 0.664, 0.1583, 0.8292], ["N", 0.706, 0.9406, 0.8341], ["Zr", 0.5422, 0.4181, 0.687], ["N", 0.3972, 0.0313, 0.8867], ["Zr", 0.4771, 0.293, 0.8819], ["N", 0.4907, 0.7326, 0.7261], ["O", 0.6339, 0.6176, 0.6885], ["N", 0.8864, 0.8939, 0.7109], ["Zr", 0.9762, 0.8245, 0.676], ["O", 0.117, 0.969, 0.8108], ["Zr", 0.4614, 0.8908, 0.7371], ["O", 0.8534, 0.6632, 0.6507], ["O", 0.289, 0.5604, 0.9054], ["O", 0.824, 0.6617, 0.9617], ["O", 0.6654, 0.8423, 0.6549], ["O", 0.3563, 0.9911, 0.8315], ["O", 0.4999, 0.1556, 0.7041], ["Zr", 0.494, 0.4498, 0.8098], ["O", 0.3984, 0.3238, 0.9176], ["Zr", 0.3992, 0.6094, 0.8681], ["P", 0.3213, 0.4752, 0.6638], ["Zr", 0.6963, 0.0109, 0.9356], ["N", 0.8479, 0.8134, 0.8544], ["O", 0.6559, 0.4284, 0.7922], ["N", 0.2076, 0.8255, 0.9553], ["O", 0.6444, 0.2646, 0.7488], ["Zr", 0.3524, 0.9963, 0.9368], ["N", 0.8531, 0.7021, 0.9069], ["O", 0.6494, 0.8421, 0.9621], ["Zr", 0.5306, 0.9583, 0.8198], ["Zr", 0.1914, 0.6641, 0.6838], ["O", 0.7213, 0.6428, 0.7453], ["O", 0.2033, 0.4866, 0.8483], ["O", 0.4878, 0.0221, 0.6528], ["Zr", 0.8226, 0.1278, 0.859], ["O", 0.2836, 0.1421, 0.8603], ["O", 0.943, 0.4874, 0.745], ["O", 0.5935, 0.6633, 0.8404], ["O", 0.8308, 0.161, 0.9591], ["Zr", 0.7644, 0.4926, 0.7521], ["Zr", 0.8582, 0.4797, 0.676], ["P", 0.4945, 0.2044, 0.7375], ["Zr", 0.7418, 0.3655, 0.8258], ["O", 0.1685, 0.5208, 0.7128], ["N", 0.6454, 0.0457, 0.8916], ["N", 0.0043, 0.127, 0.8686], ["O", 0.3738, 0.4079, 0.8619], ["O", 0.9905, 0.0085, 0.6519], ["N", 0.7971, 0.7975, 0.8013], ["O", 0.4161, 0.8536, 0.9168], ["Zr", 0.3797, 0.4796, 0.9329], ["O", 0.7248, 0.4602, 0.7082], ["N", 0.9584, 0.6992, 0.777], ["N", 0.4364, 0.8191, 0.8613], ["N", 0.8082, 0.9281, 0.9151], ["O", 0.5529, 0.6165, 0.9025], ["O", 0.1464, 0.013, 0.7004], ["Zr", 0.1801, 0.2661, 0.8426], ["O", 0.8901, 0.221, 0.7679], ["O", 0.6805, 0.4238, 0.901], ["O", 0.6375, 0.9985, 0.7077], ["N", 0.132, 0.4269, 0.7715], ["P", 0.1636, 0.1306, 0.9493], ["N", 0.9438, 0.4255, 0.8057], ["Zr", 0.0876, 0.6094, 0.7789], ["O", 0.5313, 0.9288, 0.7794], ["P", 0.037, 0.0381, 0.7198], ["O", 0.1353, 0.8834, 0.8657], ["O", 0.0458, 0.5809, 0.8989], ["O", 0.1569, 0.0712, 0.9191], ["P", 0.7378, 0.8164, 0.831], ["O", 0.8025, 0.1326, 0.6476], ["Zr", 0.8393, 0.5212, 0.9319], ["Zr", 0.0435, 0.5313, 0.8541], ["O", 0.121, 0.6889, 0.8221], ["O", 0.3169, 0.8542, 0.7024], ["O", 0.0114, 0.6809, 0.6962], ["Zr", 0.2345, 0.0981, 0.7805], ["O", 0.5194, 0.0367, 0.9601], ["N", 0.303, 0.2758, 0.8059], ["O", 0.3533, 0.4459, 0.6952], ["O", 0.027, 0.0302, 0.9644], ["P", 0.9949, 0.324, 0.7906], ["Zr", 0.3243, 0.0232, 0.6765], ["Zr", 0.8752, 0.8156, 0.7608], ["O", 0.5341, 0.5527, 0.961], ["P", 0.4827, 0.9336, 0.8867], ["O", 0.1681, 0.8571, 0.6528], ["Zr", 0.6584, 0.8048, 0.6964], ["Zr", 0.9917, 0.3385, 0.7299], ["N", 0.6689, 0.3442, 0.6561], ["Zr", 0.1878, 0.6478, 0.9326], ["O", 0.294, 0.1277, 0.9634], ["O", 0.0376, 0.5393, 0.6514], ["O", 0.8772, 0.3364, 0.8609], ["O", 0.447, 0.4668, 0.6479], ["N", 0.5954, 0.4012, 0.8474]]}, "structure_after_r2scan": {"lattice_angstrom": [[9.567, 5.524, 0.0], [-9.567, 5.524, 0.0], [0.0, 0.0, 45.878]], "sites_fractional": [["Ga", 0.0029, 0.5044, 0.6117], ["Ga", 0.1636, 0.8363, 0.6112], ["Ga", 0.9962, 0.0012, 0.6106], ["Ga", 0.1639, 0.3346, 0.6097], ["Ga", 0.3321, 0.6629, 0.6148], ["Ga", 0.3331, 0.1731, 0.6129], ["Ga", 0.4938, 0.4992, 0.6084], ["Ga", 0.664, 0.8357, 0.6152], ["Ga", 0.4936, 0.0012, 0.6124], ["Ga", 0.6623, 0.3348, 0.6145], ["Ga", 0.8296, 0.6638, 0.6106], ["Ga", 0.8229, 0.1625, 0.6079], ["N", 0.1702, 0.6716, 0.5985], ["N", 0.3291, 0.0033, 0.5979], ["N", 0.165, 0.1672, 0.5974], ["N", 0.3286, 0.5017, 0.5958], ["N", 0.4961, 0.8333, 0.5998], ["N", 0.4992, 0.3347, 0.5972], ["N", 0.6634, 0.6686, 0.5986], ["N", 0.8279, 0.9965, 0.5968], ["N", 0.6583, 0.1675, 0.5974], ["N", 0.8323, 0.4982, 0.5978], ["N", 0.9965, 0.8339, 0.5975], ["N", 0.9945, 0.333, 0.5974], ["Ga", 0.1682, 0.6676, 0.5556], ["Ga", 0.3331, 0.0008, 0.5554], ["Ga", 0.1671, 0.1666, 0.555], ["Ga", 0.3325, 0.5009, 0.5542], ["Ga", 0.4994, 0.833, 0.5565], ["Ga", 0.5002, 0.3327, 0.5551], ["Ga", 0.6666, 0.668, 0.5555], ["Ga", 0.8321, 0.9983, 0.5548], ["Ga", 0.6644, 0.1671, 0.5551], ["Ga", 0.8328, 0.4988, 0.5554], ["Ga", 0.9999, 0.8335, 0.555], ["Ga", 0.9995, 0.3338, 0.5548], ["N", 0.0, 0.5, 0.541], ["N", 0.1667, 0.8333, 0.541], ["N", 0.0, 0.0, 0.541], ["N", 0.1667, 0.3333, 0.541], ["N", 0.3333, 0.6667, 0.541], ["N", 0.3333, 0.1667, 0.541], ["N", 0.5, 0.5, 0.541], ["N", 0.6667, 0.8333, 0.541], ["N", 0.5, 0.0, 0.541], ["N", 0.6667, 0.3333, 0.541], ["N", 0.8333, 0.6667, 0.541], ["N", 0.8333, 0.1667, 0.541], ["Ga", 0.0, 0.5, 0.4983], ["Ga", 0.1667, 0.8333, 0.4983], ["Ga", 0.0, 0.0, 0.4983], ["Ga", 0.1667, 0.3333, 0.4983], ["Ga", 0.3333, 0.6667, 0.4983], ["Ga", 0.3333, 0.1667, 0.4983], ["Ga", 0.5, 0.5, 0.4983], ["Ga", 0.6667, 0.8333, 0.4983], ["Ga", 0.5, 0.0, 0.4983], ["Ga", 0.6667, 0.3333, 0.4983], ["Ga", 0.8333, 0.6667, 0.4983], ["Ga", 0.8333, 0.1667, 0.4983], ["N", 0.1667, 0.6667, 0.4844], ["N", 0.3333, 1.0, 0.4844], ["N", 0.1667, 0.1667, 0.4844], ["N", 0.3333, 0.5, 0.4844], ["N", 0.5, 0.8333, 0.4844], ["N", 0.5, 0.3333, 0.4844], ["N", 0.6667, 0.6667, 0.4844], ["N", 0.8333, 1.0, 0.4844], ["N", 0.6667, 0.1667, 0.4844], ["N", 0.8333, 0.5, 0.4844], ["N", 0.0, 0.8333, 0.4844], ["N", 1.0, 0.3333, 0.4844], ["Ga", 0.1667, 0.6667, 0.4417], ["Ga", 0.3333, 1.0, 0.4417], ["Ga", 0.1667, 0.1667, 0.4417], ["Ga", 0.3333, 0.5, 0.4417], ["Ga", 0.5, 0.8333, 0.4417], ["Ga", 0.5, 0.3333, 0.4417], ["Ga", 0.6667, 0.6667, 0.4417], ["Ga", 0.8333, 1.0, 0.4417], ["Ga", 0.6667, 0.1667, 0.4417], ["Ga", 0.8333, 0.5, 0.4417], ["Ga", 0.0, 0.8333, 0.4417], ["Ga", 1.0, 0.3333, 0.4417], ["N", 0.0, 0.5, 0.4278], ["N", 0.1667, 0.8333, 0.4278], ["N", 0.0, 0.0, 0.4278], ["N", 0.1667, 0.3333, 0.4278], ["N", 0.3333, 0.6667, 0.4278], ["N", 0.3333, 0.1667, 0.4278], ["N", 0.5, 0.5, 0.4278], ["N", 0.6667, 0.8333, 0.4278], ["N", 0.5, 0.0, 0.4278], ["N", 0.6667, 0.3333, 0.4278], ["N", 0.8333, 0.6667, 0.4278], ["N", 0.8333, 0.1667, 0.4278], ["Ga", 0.0, 0.5, 0.3851], ["Ga", 0.1667, 0.8333, 0.3851], ["Ga", 0.0, 0.0, 0.3851], ["Ga", 0.1667, 0.3333, 0.3851], ["Ga", 0.3333, 0.6667, 0.3851], ["Ga", 0.3333, 0.1667, 0.3851], ["Ga", 0.5, 0.5, 0.3851], ["Ga", 0.6667, 0.8333, 0.3851], ["Ga", 0.5, 0.0, 0.3851], ["Ga", 0.6667, 0.3333, 0.3851], ["Ga", 0.8333, 0.6667, 0.3851], ["Ga", 0.8333, 0.1667, 0.3851], ["N", 0.1667, 0.6667, 0.3712], ["N", 0.3333, 1.0, 0.3712], ["N", 0.1667, 0.1667, 0.3712], ["N", 0.3333, 0.5, 0.3712], ["N", 0.5, 0.8333, 0.3712], ["N", 0.5, 0.3333, 0.3712], ["N", 0.6667, 0.6667, 0.3712], ["N", 0.8333, 1.0, 0.3712], ["N", 0.6667, 0.1667, 0.3712], ["N", 0.8333, 0.5, 0.3712], ["N", 0.0, 0.8333, 0.3712], ["N", 1.0, 0.3333, 0.3712], ["H", 0.3333, 1.0, 0.3489], ["H", 0.1667, 0.1667, 0.3489], ["H", 0.3333, 0.5, 0.3489], ["H", 0.5, 0.8333, 0.3489], ["H", 0.6667, 0.6667, 0.3489], ["H", 0.6667, 0.1667, 0.3489], ["H", 0.8333, 0.5, 0.3489], ["H", 0.0, 0.8333, 0.3489], ["H", 1.0, 0.3333, 0.3489], ["Ga", 0.0026, 0.5021, 0.9982], ["Ga", 0.1717, 0.8284, 0.9968], ["Ga", 0.0017, 0.9985, 0.0039], ["Ga", 0.1725, 0.332, 0.0009], ["Ga", 0.3325, 0.6574, 0.9989], ["Ga", 0.3371, 0.1652, 0.0037], ["Ga", 0.5101, 0.5049, 0.9998], ["Ga", 0.6644, 0.8335, 0.0017], ["Ga", 0.5051, 0.0032, 0.0003], ["Ga", 0.6768, 0.3375, 0.9968], ["Ga", 0.8367, 0.6659, 0.0012], ["Ga", 0.8367, 0.1675, 0.9986], ["N", 0.17, 0.6642, 0.0134], ["N", 0.3349, 0.9969, 0.014], ["N", 0.1708, 0.1683, 0.0156], ["N", 0.3387, 0.4954, 0.0141], ["N", 0.4948, 0.8302, 0.0137], ["N", 0.5064, 0.3347, 0.0125], ["N", 0.6714, 0.6702, 0.015], ["N", 0.8346, 0.0003, 0.0144], ["N", 0.672, 0.1699, 0.0136], ["N", 0.8391, 0.5009, 0.0145], ["N", 0.0077, 0.833, 0.0136], ["N", 0.0061, 0.3349, 0.0119], ["Ga", 0.1669, 0.6665, 0.0558], ["Ga", 0.3329, 0.9979, 0.0566], ["Ga", 0.1674, 0.1677, 0.0578], ["Ga", 0.3343, 0.4998, 0.0566], ["Ga", 0.4983, 0.8327, 0.0564], ["Ga", 0.5025, 0.3347, 0.056], ["Ga", 0.6675, 0.6672, 0.057], ["Ga", 0.8327, 0.0004, 0.0569], ["Ga", 0.6674, 0.1679, 0.056], ["Ga", 0.8341, 0.4996, 0.0563], ["Ga", 0.0016, 0.8322, 0.0564], ["Ga", 0.0005, 0.334, 0.0558], ["N", 0.0, 0.5, 0.0706], ["N", 0.1667, 0.8333, 0.0706], ["N", 0.0, 0.0, 0.0706], ["N", 0.1667, 0.3333, 0.0706], ["N", 0.3333, 0.6667, 0.0706], ["N", 0.3333, 0.1667, 0.0706], ["N", 0.5, 0.5, 0.0706], ["N", 0.6667, 0.8333, 0.0706], ["N", 0.5, 0.0, 0.0706], ["N", 0.6667, 0.3333, 0.0706], ["N", 0.8333, 0.6667, 0.0706], ["N", 0.8333, 0.1667, 0.0706], ["Ga", 0.0, 0.5, 0.1132], ["Ga", 0.1667, 0.8333, 0.1132], ["Ga", 0.0, 0.0, 0.1132], ["Ga", 0.1667, 0.3333, 0.1132], ["Ga", 0.3333, 0.6667, 0.1132], ["Ga", 0.3333, 0.1667, 0.1132], ["Ga", 0.5, 0.5, 0.1132], ["Ga", 0.6667, 0.8333, 0.1132], ["Ga", 0.5, 0.0, 0.1132], ["Ga", 0.6667, 0.3333, 0.1132], ["Ga", 0.8333, 0.6667, 0.1132], ["Ga", 0.8333, 0.1667, 0.1132], ["N", 0.1667, 0.6667, 0.1272], ["N", 0.3333, 1.0, 0.1272], ["N", 0.1667, 0.1667, 0.1272], ["N", 0.3333, 0.5, 0.1272], ["N", 0.5, 0.8333, 0.1272], ["N", 0.5, 0.3333, 0.1272], ["N", 0.6667, 0.6667, 0.1272], ["N", 0.8333, 1.0, 0.1272], ["N", 0.6667, 0.1667, 0.1272], ["N", 0.8333, 0.5, 0.1272], ["N", 0.0, 0.8333, 0.1272], ["N", 1.0, 0.3333, 0.1272], ["Ga", 0.1667, 0.6667, 0.1698], ["Ga", 0.3333, 1.0, 0.1698], ["Ga", 0.1667, 0.1667, 0.1698], ["Ga", 0.3333, 0.5, 0.1698], ["Ga", 0.5, 0.8333, 0.1698], ["Ga", 0.5, 0.3333, 0.1698], ["Ga", 0.6667, 0.6667, 0.1698], ["Ga", 0.8333, 1.0, 0.1698], ["Ga", 0.6667, 0.1667, 0.1698], ["Ga", 0.8333, 0.5, 0.1698], ["Ga", 0.0, 0.8333, 0.1698], ["Ga", 1.0, 0.3333, 0.1698], ["N", 0.0, 0.5, 0.1838], ["N", 0.1667, 0.8333, 0.1838], ["N", 0.0, 0.0, 0.1838], ["N", 0.1667, 0.3333, 0.1838], ["N", 0.3333, 0.6667, 0.1838], ["N", 0.3333, 0.1667, 0.1838], ["N", 0.5, 0.5, 0.1838], ["N", 0.6667, 0.8333, 0.1838], ["N", 0.5, 0.0, 0.1838], ["N", 0.6667, 0.3333, 0.1838], ["N", 0.8333, 0.6667, 0.1838], ["N", 0.8333, 0.1667, 0.1838], ["Ga", 0.0, 0.5, 0.2264], ["Ga", 0.1667, 0.8333, 0.2264], ["Ga", 0.0, 0.0, 0.2264], ["Ga", 0.1667, 0.3333, 0.2264], ["Ga", 0.3333, 0.6667, 0.2264], ["Ga", 0.3333, 0.1667, 0.2264], ["Ga", 0.5, 0.5, 0.2264], ["Ga", 0.6667, 0.8333, 0.2264], ["Ga", 0.5, 0.0, 0.2264], ["Ga", 0.6667, 0.3333, 0.2264], ["Ga", 0.8333, 0.6667, 0.2264], ["Ga", 0.8333, 0.1667, 0.2264], ["N", 0.1667, 0.6667, 0.2404], ["N", 0.3333, 1.0, 0.2404], ["N", 0.1667, 0.1667, 0.2404], ["N", 0.3333, 0.5, 0.2404], ["N", 0.5, 0.8333, 0.2404], ["N", 0.5, 0.3333, 0.2404], ["N", 0.6667, 0.6667, 0.2404], ["N", 0.8333, 1.0, 0.2404], ["N", 0.6667, 0.1667, 0.2404], ["N", 0.8333, 0.5, 0.2404], ["N", 0.0, 0.8333, 0.2404], ["N", 1.0, 0.3333, 0.2404], ["H", 0.3333, 1.0, 0.2626], ["H", 0.1667, 0.1667, 0.2626], ["H", 0.3333, 0.5, 0.2626], ["H", 0.5, 0.8333, 0.2626], ["H", 0.6667, 0.6667, 0.2626], ["H", 0.6667, 0.1667, 0.2626], ["H", 0.8333, 0.5, 0.2626], ["H", 0.0, 0.8333, 0.2626], ["H", 1.0, 0.3333, 0.2626], ["O", 0.8488, 0.5755, 0.8445], ["N", 0.3216, 0.6186, 0.6565], ["Zr", 0.9572, 0.937, 0.89], ["O", 0.4311, 0.5528, 0.7811], ["N", 0.0509, 0.0182, 0.7532], ["Zr", 0.3196, 0.5619, 0.7479], ["Zr", 0.9637, 0.7798, 0.8213], ["O", 0.2667, 0.71, 0.7594], ["N", 0.0255, 0.1747, 0.7118], ["O", 0.4478, 0.3159, 0.7302], ["Zr", 0.7127, 0.7262, 0.9343], ["N", 0.8639, 0.3006, 0.6926], ["O", 0.0028, 0.2431, 0.8176], ["O", 0.7115, 0.3759, 0.9587], ["Zr", 0.9852, 0.1838, 0.6689], ["Zr", 0.7066, 0.5942, 0.8722], ["P", 0.2738, 0.9955, 0.8593], ["Zr", 0.6648, 0.1424, 0.6784], ["O", 0.0116, 0.5262, 0.9578], ["O", 0.3428, 0.179, 0.6533], ["N", 0.1645, 0.3408, 0.6513], ["O", 0.2957, 0.5855, 0.9607], ["N", 0.3705, 0.0595, 0.7523], ["O", 0.2, 0.2824, 0.9537], ["O", 0.6407, 0.1589, 0.8294], ["N", 0.6978, 0.9454, 0.8341], ["Zr", 0.5273, 0.4062, 0.6865], ["N", 0.3866, 0.0181, 0.8863], ["Zr", 0.5068, 0.2688, 0.8848], ["N", 0.4726, 0.7244, 0.7248], ["O", 0.6204, 0.6084, 0.6873], ["N", 0.8756, 0.8894, 0.7102], ["Zr", 0.9677, 0.8206, 0.6763], ["O", 0.0972, 0.9902, 0.8152], ["Zr", 0.4498, 0.8875, 0.7375], ["O", 0.8473, 0.6632, 0.6504], ["O", 0.2812, 0.5475, 0.9048], ["O", 0.8291, 0.6684, 0.9617], ["O", 0.6603, 0.8398, 0.655], ["O", 0.3347, 0.978, 0.8306], ["O", 0.4974, 0.1588, 0.703], ["Zr", 0.4685, 0.4431, 0.8092], ["O", 0.4012, 0.323, 0.9105], ["Zr", 0.3788, 0.6064, 0.865], ["P", 0.3118, 0.4695, 0.6635], ["Zr", 0.6968, 0.0096, 0.9356], ["N", 0.8289, 0.8081, 0.8552], ["O", 0.6437, 0.4346, 0.7928], ["N", 0.2019, 0.8189, 0.9554], ["O", 0.6297, 0.2628, 0.7499], ["Zr", 0.3453, 0.9865, 0.9365], ["N", 0.8397, 0.6929, 0.9066], ["O", 0.64, 0.8379, 0.9622], ["Zr", 0.5203, 0.9579, 0.8198], ["Zr", 0.1839, 0.6584, 0.6845], ["O", 0.7032, 0.6402, 0.7444], ["O", 0.1923, 0.5377, 0.8489], ["O", 0.4807, 0.0191, 0.6527], ["Zr", 0.8205, 0.1317, 0.8581], ["O", 0.2874, 0.1422, 0.8604], ["O", 0.9259, 0.4854, 0.7454], ["O", 0.5798, 0.6649, 0.8396], ["O", 0.8327, 0.1606, 0.9591], ["Zr", 0.747, 0.4901, 0.7521], ["Zr", 0.8488, 0.4755, 0.677], ["P", 0.4828, 0.1979, 0.7368], ["Zr", 0.7237, 0.3658, 0.8251], ["O", 0.1525, 0.5111, 0.7129], ["N", 0.6366, 0.0449, 0.8926], ["N", 0.9904, 0.1138, 0.8676], ["O", 0.3324, 0.4144, 0.8453], ["O", 0.9863, 0.007, 0.6513], ["N", 0.7841, 0.8005, 0.8015], ["O", 0.4066, 0.8431, 0.9163], ["Zr", 0.3798, 0.4709, 0.9302], ["O", 0.7102, 0.4545, 0.7082], ["N", 0.9485, 0.7084, 0.776], ["N", 0.4351, 0.8201, 0.8603], ["N", 0.8068, 0.9254, 0.9167], ["O", 0.5492, 0.612, 0.9018], ["O", 0.1363, 0.0112, 0.7], ["Zr", 0.1677, 0.2182, 0.8357], ["O", 0.8771, 0.2196, 0.7698], ["O", 0.693, 0.4162, 0.9005], ["O", 0.6264, 0.9931, 0.7082], ["N", 0.1168, 0.4271, 0.772], ["P", 0.1657, 0.1277, 0.9485], ["N", 0.929, 0.4268, 0.8064], ["Zr", 0.0713, 0.6112, 0.7795], ["O", 0.5195, 0.9207, 0.7794], ["P", 0.0257, 0.0328, 0.7197], ["O", 0.1231, 0.8825, 0.8666], ["O", 0.0323, 0.5777, 0.9012], ["O", 0.1576, 0.067, 0.9185], ["P", 0.7227, 0.8158, 0.8314], ["O", 0.7997, 0.1327, 0.6478], ["Zr", 0.8449, 0.5256, 0.9314], ["Zr", 0.0189, 0.5363, 0.8548], ["O", 0.0974, 0.6962, 0.8212], ["O", 0.3082, 0.8515, 0.7016], ["O", 0.005, 0.679, 0.696], ["Zr", 0.2206, 0.0694, 0.7792], ["O", 0.5143, 0.0321, 0.96], ["N", 0.296, 0.2549, 0.7991], ["O", 0.3421, 0.439, 0.6946], ["O", 0.0307, 0.0291, 0.9642], ["P", 0.9829, 0.3269, 0.792], ["Zr", 0.3153, 0.0191, 0.677], ["Zr", 0.8543, 0.8134, 0.7604], ["O", 0.5298, 0.5413, 0.96], ["P", 0.4765, 0.9275, 0.8866], ["O", 0.1622, 0.8573, 0.6525], ["Zr", 0.6439, 0.7919, 0.6964], ["Zr", 0.9734, 0.3308, 0.7312], ["N", 0.6636, 0.3428, 0.6558], ["Zr", 0.1866, 0.6395, 0.9324], ["O", 0.2978, 0.1273, 0.9625], ["O", 0.0274, 0.5346, 0.6517], ["O", 0.8603, 0.3354, 0.8609], ["O", 0.4368, 0.4609, 0.6473], ["N", 0.5702, 0.3891, 0.8495]]}, "definitions": "The barrier for holes is the channel's valence edge less the insulator's, and that for electrons is the insulator's conduction edge less the channel's. By our own rule, the glass's valence edge passes over one filled level for every 20 anions, which in oxides usually puts it 0.2 to 0.7 eV under the highest, and with nitrogen can put it further. Its conduction edge passes over up to as many empty levels that are spread over fewer than ten atoms.", "run_times": ["r²SCAN and HSE06 on the channel's crystal (4 atoms): 11 s on 16 vCPUs (Intel Xeon).", "melt, quench and vibrations of the glass with PET-MAD, 6 runs (99 atoms): 2,165 to 2,662 s each on 4 vCPUs (AMD EPYC).", "r²SCAN relaxation of the glass in the DFT code, 6 runs (99 atoms): 220 to 356 s each on 16 vCPUs (AMD EPYC, Intel Xeon).", "levels of the glass in the DFT code, once with HSE06 and twice with dielectric-dependent PBE0, 6 runs (99 atoms): 298 to 608 s each on 16 vCPUs (Intel Xeon).", "melt and quench of the insulator on the channel with PET-MAD, 10 runs (289 atoms): 1,071 to 1,957 s each on 16 vCPUs (AMD EPYC).", "r²SCAN relaxation of the stack in the DFT code, 10 runs (379 atoms): 450 to 941 s each on 16 vCPUs (Intel Xeon)."]}